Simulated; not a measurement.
{"formula": "K3LiPu2Se6", "space_group": "C2/m", "property": "magnetic ordering temperature, exchange couplings and magnons", "method": {"name": "r²SCAN linear response, with a classical Monte Carlo", "program": "The DFT code and UppASD 6.0.2", "known_error": "Our tests had too few crystals with such spins to give its error."}, "notes": ["These values belong to the calculated collinear order, which may well not be the real one, and another order would have others.", "The spins are turned slightly, with all the electrons free to relax, and the energy is mapped on E = −Σ J e·e over pairs of unit vectors, so a positive J favours parallel spins.", "The response is on a k-mesh of 100 points, with 132 empty bands and a smearing of 0.05 eV.", "The Curie–Weiss temperature is much rougher than an ordering temperature, and can have the wrong sign where couplings compete.", "With the same couplings, quantum spins S would have mean-field and Curie–Weiss temperatures (S + 1)/S times as large as these classical ones.", "An element's sites are numbered as they come in the structure.", "The remaining notes are on the crystal's structure and ground state.", "A partly filled 5f shell has several states in r²SCAN, and a calculation can end in one that is up to 0.1 eV per atom above the lowest, with another gap and another ranking of the magnetic orders.", "r²SCAN puts the filled 5f levels of plutonium too high and the empty ones too low, so the real gap may be much wider than r²SCAN's.", "r²SCAN+rVV10 can choose the wrong magnetic order, or give one to a crystal that really has none."], "caution": "Some of these results are doubtful; see the notes after them.", "values": {"curie_temperature_K": null}, "structure": {"cell": {"a": 7.343, "b": 12.721, "c": 7.732, "beta": 108.32}, "sites": [["K", "2a", 0, 0, 0], ["K", "4g", 0, 0.3394, 0], ["Li", "2d", 0, 0.5, 0.5], ["Pu", "4h", 0, 0.1673, 0.5], ["Se", "4i", 0.2251, 0, 0.698], ["Se", "8j", 0.2386, 0.3286, 0.702]], "relaxed_in": "r²SCAN+rVV10", "starting_structure": "a calculated one from the Alexandria database"}, "ground_state": {"method": "r²SCAN+rVV10", "program": "dft", "energy_above_hull_meV_per_atom": 35, "magnetic_order": "ferromagnetic", "kind_of_order_is_decided_in_this_method": false}, "notes_on_the_results": {"notes": ["Because of the f moments of Pu, none of the figures below is given as a value.", "In this calculation it is an insulator, with a gap of 0.39 eV. That is judged on a k-mesh, between whose points so narrow a gap may close. Its spins are Pu 4.00 μB, with what they induce around them. The moments on Se1 (0.12 μB) and Se2 (0.13 μB) count as induced, and not as spins. Spin–orbit coupling is left out, and the functional describes the f moments of Pu badly, so what follows may be far from the truth.", "The chief couplings in meV, each with the first atom's number of such neighbours: Pu–Pu +15.1 (2 at 4.23 Å), +16.2 (1 at 4.26 Å), +0.10 (6 at 7.34 Å), −0.10 (4 at 8.83 Å).", "All of one atom's couplings add up to: Pu +46.3 meV. The model fades them out between 7 and 14 Å, and each sum is of the faded ones, though the chief couplings are given whole.", "Cooled in UppASD, the model ends in another collinear order, 0.58 meV per spin below this order. That gain is 2.4% of the cooled state's energy. In that state the Pu–Pu pairs at 8.83 Å that are parallel in this order have a mean cosine of −1.00, and the Pu–Pu pairs at 9.80 Å that are parallel in this order have a mean cosine of −1.00.", "In a classical Monte Carlo (UppASD) the cooled state orders at 87 K, against 184 K in mean field. That state isn't the collinear order that was calculated. The Curie–Weiss temperature is +179 K for these classical spins.", "The remaining notes are on the crystal's structure and ground state.", "The ground state's moments on plutonium are the spins alone, without the orbital moments that spin–orbit coupling brings. The real moments on plutonium, and their order, may be quite different, or they may vanish.", "The magnetic order is undecided, since the states that were compared may fill their orbitals differently."]}, "run_times": {"this_property": ["r²SCAN single point (12 atoms, 45 k-points, spin-polarised, light settings): 29 s on 4 vCPUs (AMD EPYC).", "r²SCAN single point with exchange couplings (12 atoms, 100 k-points, spin-polarised): 7.2 min on 16 vCPUs (Intel Xeon).", "UppASD, classical Heisenberg Monte Carlo temperature scan with the model's ground state (2 spins and 60 couplings per cell, supercells of some thousands of spins): 38 s on 16 vCPUs (AMD EPYC).", "Together these used 2.1 vCPU-hours."]}}